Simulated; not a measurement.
{"formula": "MnB2", "space_group": "P6/mmm", "property": "lattice thermal conductivity", "of": {"temperature_K": 300}, "method": {"name": "the phonons' Boltzmann equation with three-phonon, four-phonon and isotope scattering but none by electrons or spins, and wave-like tunnelling between branches, on forces from r²SCAN", "program": "The DFT code, phono3py 4.13 and FourPhonon 1.3, with our own scripts for the force constants", "known_error": "In our test on six metals, against the lattice's part in published calculations that have the electrons' scattering, three came within 15% and three were about 2 to 4 times too high, and four carbides and nitrides that we checked for their high values were 4 to 9 times too high."}, "notes": ["The conductivity is a mean over directions, for the perfect lattice as it is at 0 K, whether or not that survives to this temperature.", "The force constants were fitted to the forces in 78 randomly displaced supercells, without the long-range forces of Born charges, which need a gap.", "The forces are those of the antiferromagnetic state that was calculated, at 0 K. Heat that the spins carry is left out, and so is their scattering of phonons. That scattering would lower the lattice's part, above all where the spins are disordered.", "In r²SCAN the crystal has no gap, or one of under 0.1 eV. Heat that electrons carry, which is most of a good metal's, is left out, and so is their scattering of phonons. In our test, InAs, InSb and black phosphorus, whose calculated gaps are under 0.1 eV, came within 13% of their measured conductivities. Cu, TiC and θ-TaN came within 15% of the lattice's part in published calculations that have that scattering, but W was 4 times as high. Al was about 2 to 3.5 times as high as published even without it. TiN, HfN, TaC and NbC, which were checked for their high values, were 4 to 9 times as high as published lattice parts.", "The strongest bonds set the cubic forces' share, which says little of a loosely held atom.", "The carriers' medians are weighted by the heat that each mode carries, and that of the free path needn't be the product of the other two. These medians follow whichever modes still carry the heat, so more scattering can raise them.", "Branches are counted from the lowest at each wavevector.", "The phonons' mesh has 4,913 wavevectors, and a listed mode's share of the heat is that of all its equivalent wavevectors together. The modes nearest Γ also stand for the longer waves that the mesh misses, so their shares, and those of the lowest frequencies, depend on the mesh.", "The grains' walls are taken to scatter every phonon.", "The heat capacity and the diffusivity too are the vibrations' alone.", "The supercells' electrons are smeared by 0.2 eV, which weakens any anomaly that comes from the Fermi surface.", "Wavevectors q are in the reciprocal axes of the conventional cell.", "The remaining notes are on the crystal's structure and ground state.", "r²SCAN can give a metal moments that are too large, or that the real one lacks, and can choose the wrong order."], "values": {"conductivity_W_per_m_K": 80, "conductivity_by_axis_W_per_m_K": {"a": 90, "b": 90, "c": 61}, "isotopically_pure_conductivity_W_per_m_K": 92, "conductivity_in_100_nm_grains_W_per_m_K": 31, "lattice_thermal_diffusivity_mm2_per_s": 24, "isochoric_heat_capacity_MJ_per_m3_K": 3.37, "heat_carriers": {"median_free_path_nm": 190, "median_speed_km_per_s": 4.8, "median_lifetime_ps": 40, "percent_of_heat_capacity_that_carries_half_the_heat": 1.4}, "frequency_below_which_heat_is_carried_cm-1": {"50%": 137, "90%": 479}, "percent_of_heat_by_frequency_cm-1": {"0 to 100": 27, "100 to 200": 58, "200 to 300": 3, "300 to 400": 0, "400 to 500": 4, "500 to 600": 7, "over 600": 2}, "percent_of_heat_by_branch": {"1": 27, "2": 24, "3": 37, "4": 1, "5": 3, "6": 4, "7 to 9": 4}, "modes_that_carry_the_most_heat": [{"branch": 3, "at": "q = (1/17, 0, 0)", "equivalent_wavevectors": 6, "frequency_cm-1": 75, "speed_km_per_s": 9.4, "lifetime_ps": 140, "percent_of_heat": 6.3}, {"branch": 3, "at": "q = (0, 0, 1/17)", "equivalent_wavevectors": 2, "frequency_cm-1": 48, "speed_km_per_s": 7.2, "lifetime_ps": 470, "percent_of_heat": 3.7}, {"branch": 3, "at": "q = (1/17, 1/17, 1/17)", "equivalent_wavevectors": 12, "frequency_cm-1": 127, "speed_km_per_s": 7.4, "lifetime_ps": 79, "percent_of_heat": 3.0}, {"branch": 3, "at": "q = (1/17, 0, 1/17)", "equivalent_wavevectors": 12, "frequency_cm-1": 85, "speed_km_per_s": 8.5, "lifetime_ps": 40, "percent_of_heat": 2.5}, {"branch": 3, "at": "q = (1/17, 1/17, 0)", "equivalent_wavevectors": 6, "frequency_cm-1": 122, "speed_km_per_s": 7.7, "lifetime_ps": 100, "percent_of_heat": 2.2}, {"branch": 1, "at": "q = (1/17, 0, 1/17)", "equivalent_wavevectors": 12, "frequency_cm-1": 53, "speed_km_per_s": 5.2, "lifetime_ps": 84, "percent_of_heat": 1.9}, {"branch": 3, "at": "q = (2/17, 0, 1/17)", "equivalent_wavevectors": 12, "frequency_cm-1": 142, "speed_km_per_s": 6.9, "lifetime_ps": 56, "percent_of_heat": 1.8}, {"branch": 3, "at": "q = (1/17, 0, 3/17)", "equivalent_wavevectors": 12, "frequency_cm-1": 146, "speed_km_per_s": 5.8, "lifetime_ps": 74, "percent_of_heat": 1.8}], "heat_capacity_weighted_anharmonic_linewidth_percent_of_frequency": 0.46, "cubic_forces_at_classical_thermal_displacements_percent_of_harmonic": 15, "four_phonon_percent_of_heat_carrying_phonons_scattering": 11, "tunnelling_percent_of_conductivity": 0}, "measured": ["Measured: thermal conductivity 10.2 W/(m K)."], "structure": {"cell": {"a": 3.005, "c": 3.02}, "sites": [["Mn", "1a", 0, 0, 0], ["B", "2d", "1/3", "2/3", 0.5]], "relaxed_in": "r²SCAN", "starting_structure": "a measured one from the Crystallography Open Database"}, "ground_state": {"method": "r²SCAN", "program": "dft", "energy_above_hull_meV_per_atom": 3, "magnetic_order": "antiferromagnetic"}, "notes_on_the_results": {"notes": ["The conductivity would be 18% higher without four-phonon scattering, and 10% lower in the relaxation-time approximation.", "Our own correction for the longest sound waves, which phono3py's mesh samples poorly, gives 8% of the conductivity.", "A separate calculation of its harmonic spectrum, by frozen waves, found no imaginary mode at its own wavevectors."]}, "run_times": {"this_property": ["Drawing of randomly displaced supercells: 2 s on 4 vCPUs (AMD EPYC).", "r²SCAN single point, 82 runs (spin-polarised): from 8 s (18 atoms, 96 k-points) to 36 s (30 atoms, 175 k-points) on 16 vCPUs (AMD EPYC), summing to 19 min.", "phono3py and FourPhonon, phonon Boltzmann transport with three-phonon scattering and randomly sampled four-phonon processes, after a fit of force constants to given forces (3 atoms, 4,913 three-phonon q-points): 3.0 min on 16 vCPUs (Intel Xeon).", "Together these used 5.9 vCPU-hours."]}}